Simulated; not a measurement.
{"formula": "LaPtGe3", "space_group": "I4mm", "property": "optical response and colour of a metal", "method": {"name": "r²SCAN", "program": "dft", "known_error": "In our tests on 21 metals, its reflectance near 633 nm missed the measured one by 4 percentage points in the median, but by 19 to 28 in copper, TiN and AuAl₂, and in an earlier test by 38 in VN."}, "notes": ["The spectrum is that of independent particles, without local fields or spin–orbit coupling. The free electrons' damping isn't calculated, but taken as 0.1 eV. The transitions between bands are smeared by 0.1 eV, and their lifetimes, which would smooth peaks and dips, are left out.", "A reflectance is a flat surface's at normal incidence, and the colour is that of its mirror reflection in daylight. They and ε are means over polarisations. The film is free-standing and has that mean ε, and the sunlight is AM1.5G. The sphere is far smaller than the wavelength, and a value for a range is a mean over photon energy. The dip is the lowest clear local minimum from 390 to 750 nm, and its place is only rough.", "r²SCAN misplaces the f levels of La, so the transitions from or to them are unreliable.", "The lowest plasmon is taken as the first energy at which ε₁ rises through zero with an ε₂ under 2, or under 5 if that zero is sharp. The strongest peak of energy loss can lie far higher. Over 8 eV ε₁ often grazes zero, so the plasmon can be many eV wide, and another zero could have counted. Its energy hasn't been tested against measurement."], "structure": {"cell": {"a": 4.541, "c": 9.847}, "sites": [["La", "2a", 0, 0, 0], ["Pt", "2a", 0, 0, 0.3454], ["Ge", "2a", 0, 0, 0.5958], ["Ge", "4b", 0, 0.5, 0.2387]], "relaxed_in": "r²SCAN", "starting_structure": "a calculated one from the Alexandria database"}, "values": {"unscreened_plasma_energy_of_free_electrons_eV": 4.67, "least_unscreened_plasma_energy_over_polarisations_eV": 3.0, "polarisation_of_plasmon_and_onset": "across c", "lowest_plasmon_eV": 15.45, "interband_onset_eV": null, "reflectance_percent": {"450 nm": 53, "550 nm": 57, "633 nm": 60, "650 nm": 60}, "permittivity_at_633_nm": {"ε1": 1.9, "ε2": 29}, "dip_in_reflectance": {"wavelength_nm": 460, "reflectance_percent": 53}, "interband_ε2": {"0.5 eV": 32, "0.75 eV": 24, "1 eV": 22, "1.25 eV": 22, "1.5 eV": 28, "2 eV": 28, "3 eV": 21, "5 eV": 6.7}, "colour_CIELAB": {"L*": 80, "a*": 1, "b*": 3, "C*": 4}, "sunlight_absorbed_by_an_opaque_piece_percent": 42, "daylight_through_a_10_nm_film_percent": 18, "width_of_hyperbolic_range_eV": 0.0, "absorption_of_a_small_sphere_in_water_um2_per_um3": {"400 to 700 nm": 11, "700 to 1350 nm": 4.1}, "mean_interband_ε2_from_800_to_2500_nm": 24}, "ground_state": {"method": "r²SCAN", "program": "dft", "energy_above_hull_meV_per_atom": 11, "magnetic_order": "none"}, "notes_on_the_results": {"notes": ["The free electrons' plasma energy is 4.67 eV (5.3 across c and 3.0 along c). The plasmon is given for light polarised across c, where the crystal conducts best. That polarisation's ε₁ first rises through zero at 1.07 eV, but with an ε₂ of 24 that is too damped to count as a plasmon. The lowest zero that is sharp, or has little loss, is the plasmon at 15.45 eV.", "Up to 8 eV, the mean ε₂ of the transitions between bands has local peaks of 32 at 0.5 eV and 32 at 1.7 eV. For light polarised across c, the ε₂ of the transitions between bands is already over 1 at 0.3 eV, the lowest energy that is looked at, so no onset is given. A clear window, in which it stays under 1 just above the plasmon, is looked for only where the plasmon lies under 5 eV.", "At 633 nm, by axis, ε is −3.8 + 29i across c and 13 + 28i along c. Depending on the polarisation, it reflects 62% across c and 55% along c, a contrast of 7 points.", "The absorption of a small sphere of it in water has no strong, clear peak between 0.5 and 5 eV, but rises to 78 μm² per μm³ by 5 eV. The sphere's plasmon needs ε₁ near −3.5 and a small ε₂.", "From 1.82 eV to 2.70 eV, ε₁ is negative for one polarisation and positive for another, and that is the widest of several such stretches. But to count as hyperbolic it has to be larger in size than ε₂ in both, and no such range is 0.05 eV wide. Within that stretch it comes nearest at 2.16 eV, where ε is −3.7 + 24i across c and 5.9 + 28i along c."]}, "run_times": {"this_property": ["r²SCAN single point with independent-particle optics (5 atoms, 600 k-points, 83 bands, k·p interpolation between the k-points): 30 s on 4 vCPUs (AMD EPYC)."]}}